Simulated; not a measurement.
{"formula": "C15H10BBrF2N2", "space_group": "P-1", "property": "Bader charges", "method": {"name": "r²SCAN+rVV10, with Bader's analysis of the density", "program": "our DFT code", "known_error": "In our tests on over 100 crystals, our DFT code's and VASP's mean charges of an element differed by 0.01 e in the median, and by about 0.3 e at most, in perchlorates, where our DFT code's match a calculation with all the electrons."}, "notes": ["Sites are numbered by element in the order of the structure's list, and are given only where an element's atoms differ by 0.05 e or more.", "A Bader charge is not an oxidation state: in a salt it's usually smaller, and in an alloy it also counts how the atoms share the space.", "Our own script averages the atoms' charges, and gives any maximum of the density on a bond between two like atoms of a non-metal or metalloid to those atoms."], "caution": "The crystal's structure or ground state is in some doubt; see the notes after the results.", "structure": {"cell": {"a": 7.64, "b": 7.664, "c": 11.602, "alpha": 82.66, "beta": 76.3, "gamma": 75.48}, "sites": [["C", "2i", 0.0266, 0.4981, 0.2624], ["C", "2i", 0.0396, 0.3111, 0.0984], ["C", "2i", 0.0352, 0.0729, 0.6325], ["C", "2i", 0.0382, 0.3214, 0.7089], ["C", "2i", 0.047, 0.7621, 0.9696], ["C", "2i", 0.0644, 0.5773, 0.811], ["C", "2i", 0.1752, 0.3877, 0.3081], ["C", "2i", 0.177, 0.0257, 0.6956], ["C", "2i", 0.1802, 0.181, 0.7436], ["C", "2i", 0.2492, 0.1993, 0.3063], ["C", "2i", 0.2388, 0.7213, 0.948], ["C", "2i", 0.2579, 0.5398, 0.7909], ["C", "2i", 0.346, 0.6103, 0.8595], ["C", "2i", 0.371, 0.153, 0.3826], ["C", "2i", 0.3727, 0.3132, 0.4283], ["H", "2i", -0.0112, -0.0133, 0.5856], ["H", "2i", -0.0336, 0.8484, 0.0393], ["H", "2i", 0.1894, 0.2844, 0.0789], ["H", "2i", 0.2129, 0.1087, 0.257], ["H", "2i", 0.2648, 0.8929, 0.7038], ["H", "2i", 0.2731, 0.194, 0.7974], ["H", "2i", 0.3414, 0.4593, 0.7188], ["H", "2i", 0.4483, 0.0192, 0.4036], ["H", "2i", 0.451, 0.3327, 0.49], ["H", "2i", 0.4956, 0.5815, 0.8423], ["B", "2i", 0.2231, 0.6542, 0.4066], ["N", "2i", 0.0475, 0.7514, 0.3603], ["N", "2i", 0.2566, 0.4534, 0.3835], ["Br", "2i", 0.3565, 0.824, 0.0407], ["F", "2i", 0.2001, 0.6747, 0.5271], ["F", "2i", 0.3737, 0.7259, 0.3441]], "relaxed_in": "r²SCAN+rVV10", "starting_structure": "a measured one from the Crystallography Open Database"}, "values": {"mean_charges_e": {"C": 0.1, "H": 0.1, "B": 2.43, "N": -1.54, "Br": -0.09, "F": -0.86}, "charges_of_unlike_sites_e": {"C1": 0.03, "C2": -0.02, "C3": 0.47, "C4": 0.4, "C5": 0.02, "C6": 0.0, "C7": 0.4, "C8": -0.02, "C9": -0.05, "C10": -0.05, "C11": -0.13, "C12": -0.02, "C13": 0.01, "C14": -0.02, "C15": 0.46, "H1": 0.11, "H2": 0.09, "H3": 0.07, "H4": 0.09, "H5": 0.1, "H6": 0.09, "H7": 0.11, "H8": 0.1, "H9": 0.13, "H10": 0.09}, "mean_basin_volumes_Å3": {"C": 10.5, "H": 6.1, "B": 1.2, "N": 12.3, "Br": 38.8, "F": 16.4}}, "ground_state": {"method": "r²SCAN+rVV10", "program": "our DFT code", "energy_above_hull_meV_per_atom": 249, "magnetic_order": "none"}, "notes_on_the_results": {"notes": ["The remaining notes are on the crystal's structure and ground state.", "Its volume ends 8% smaller than in the measured structure from which it began. The calculation leaves out thermal and zero-point expansion.", "In our tests on crystals of molecules, so narrow a gap in r²SCAN+rVV10 was typically 25 to 40% narrower than HSE06's, which may itself be too narrow."]}, "run_times": {"this_property": ["Our DFT code, r²SCAN+rVV10 single point with Bader charges (62 atoms, 75 k-points): 45 s on 16 vCPUs (AMD EPYC)."]}}